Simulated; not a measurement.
{"formula": "Ga3AlN4", "space_group": "Pm", "property": "point defect", "of": {"defect": "Ga on Al's site"}, "method": {"name": "HSE06 supercell at one k-point, with the atoms held where r²SCAN left them after a search in PBEsol, and corrected for its size", "program": "VASP 6.6.1, with our DFT code for the band gap and the permittivities, and pydefect 0.10.1 for the correction", "known_error": "This sort of defect wasn't checked systematically, but donors' levels deeper than 0.1 eV were 0.3 eV from measured ones on average, and anion vacancies' 0.5 eV."}, "notes": ["Charges from +2 to −2 were calculated, in a supercell of 64 atoms whose images lie 9.8 Å apart. There, at one mean-value k-point, away from Γ, VASP relaxed 15 defect structures with PBEsol, and then, with r²SCAN, the best at each charge that the defect held. A relaxation stops, often at its first step in the second functional, once it is predicted to gain under 4 meV more in the first or 8 meV in the second, and that gain is counted. One that runs out of steps may have up to 50 meV left. The size correction (after Kumagai and Oba) uses a static permittivity of 9.0 to 10.1 by axis.", "VASP then ran HSE06 on one of the defect's structures and on the perfect cell, with the atoms held. Those are the states that were stable in r²SCAN or might become so, and the hybrid hasn't tested any other charge. The valence-band top is the perfect cell's highest level, moved by r²SCAN's step from its k-point to the true top, and the gap of 3.7 eV is HSE06's by our DFT code.", "An electron that might trap itself beside it wasn't sought. Only the nearest neighbours are listed, so longer bonds may be left out.", "The remaining notes are on the crystal's structure and ground state.", "The gap in r²SCAN is typically 20 to 30% too narrow, by our tests."], "caution": "Some of these results are doubtful; see the notes after them.", "values": {"host_band_gap_eV": 3.72, "stable_charges": [0], "transition_levels": []}, "structure": {"cell": {"a": 5.139, "b": 3.163, "c": 5.477, "beta": 90.04}, "sites": [["Ga", "1a", 0, 0, 0], ["Ga", "1a", 0.4994, 0, 0.6653], ["Ga", "1b", 0.0001, 0.5, 0.4964], ["Al", "1b", 0.4987, 0.5, 0.1642], ["N", "1a", 0.3819, 0, 0.0055], ["N", "1a", 0.879, 0, 0.6653], ["N", "1b", 0.3798, 0.5, 0.4909], ["N", "1b", 0.8675, 0.5, 0.1642]], "relaxed_in": "r²SCAN", "starting_structure": "a calculated one from the Materials Project"}, "ground_state": {"method": "r²SCAN", "program": "our DFT code", "energy_above_hull_meV_per_atom": 4, "magnetic_order": "none"}, "notes_on_the_results": {"notes": ["The defect is neutral at every Fermi level, with no level found in the gap. No positive state was found to be stable in the gap. No negative state was found to be stable in the gap.", "Counting from the valence-band top, the study from r²SCAN's energies, in the same gap, has no level in the gap.", "At a charge of 0, it has 4 N at 1.96 Å, where Al had 4 N at 1.90 Å.", "HSE06 often makes so wide a gap too narrow, by a few tenths of an eV or, in the widest, by over 2 eV, so levels may lie further from one edge or both than is given, and one just inside the true gap may be missed.", "The remaining notes are on the crystal's structure and ground state.", "An estimate puts this formula's other structure higher. It rests on a stored DFT result in our DFT code's r²SCAN."]}, "run_times": {"this_property": ["Our DFT code, r²SCAN single point (8 atoms, 90 k-points): 5 s on 4 vCPUs (AMD EPYC 9R45).", "Our DFT code, HSE06 single point with band energies (8 atoms, 108 k-points, bands at 1 k-point): 26 s on 16 vCPUs (Intel Xeon).", "Our DFT code, r²SCAN single point with band energies (8 atoms, 216 k-points, bands at 4 k-points): 6 s on 4 vCPUs (AMD EPYC 9R45).", "Our DFT code, r²SCAN DFPT Γ-point phonons, permittivity and Born charges with their ground state (8 atoms, 168 k-points, further k-points of its own for the field's response): 50 s on 4 vCPUs (Intel Xeon Platinum 8488C).", "pydefect, finite-size charge corrections, 15 runs: 2 s each on 4 vCPUs (Intel Xeon), summing to 30 s.", "Its runs, timed or not, include those on the perfect crystal, and the semilocal search for the defect's structures."]}}